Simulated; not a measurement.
{"formula": "CrFe4Al3", "space_group": "P4/mmm", "property": "magnetic moments under pressure", "method": {"name": "r²SCAN, from cells of slightly less and more volume with the shape and atoms relaxed, at 0 K", "program": "dft", "known_error": "In our tests of r²SCAN on three strongly magnetic metals, the net moment's fall with pressure was within 12% of the measured one in two of them, but three times too small in YFe₂, and in 29 crystals whose d ln m/d ln V was 1 or more, another meta-GGA found no magnetic order in half, and typically differed by a factor of two in the rest."}, "notes": ["The remaining notes are on the crystal's structure and ground state.", "r²SCAN puts the magnetic metals Cr, Fe and Co too low in energy beside many of their compounds, so one that has been made can seem unstable, most of all where that element is among its competing phases.", "r²SCAN can give a metal moments that are too large, or that the real one lacks, and can choose the wrong order."], "structure": {"cell": {"a": 2.935, "c": 11.323}, "sites": [["Cr", "1a", 0, 0, 0], ["Fe", "2h", 0.5, 0.5, 0.1168], ["Fe", "2h", 0.5, 0.5, 0.374], ["Al", "1b", 0, 0, 0.5], ["Al", "2g", 0, 0, 0.2498]], "relaxed_in": "r²SCAN", "starting_structure": "a calculated one from the Alexandria database"}, "values": {"log_moment_slope_with_log_volume": 1.5, "hydrostatic_bulk_modulus_GPa": 138}, "ground_state": {"method": "r²SCAN", "program": "dft", "energy_above_hull_meV_per_atom": 160, "magnetic_order": "antiferromagnetic"}, "notes_on_the_results": {"notes": ["With 2% less and more volume (steps of 0.02 in ln V), and the shape and atoms relaxed, in the same magnetic order, the pressure changes by +2.89 and −2.64 GPa, which is a bulk modulus of 138 GPa. Each 1% of volume changes a by 0.36% and c by 0.28%.", "The integral of the spin density's size, which is 1.29 μB per atom, changes by −3.05% when squeezed and by +2.96% when stretched, so d ln m/d ln V is 1.50."]}, "run_times": {"this_property": ["r²SCAN relaxation in a fixed cell, 5 runs (16 atoms, 432 k-points, spin-polarised): from 17 s (1 step) to 45 s (4 steps) on 16 vCPUs (AMD EPYC), summing to 2.5 min."]}}